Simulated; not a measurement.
{"formula": "YAgTeS", "space_group": "P2_1", "property": "Bader charges", "method": {"name": "r²SCAN+rVV10, with Bader's analysis of the density", "program": "our DFT code", "known_error": "In our tests on over 100 crystals, our DFT code's and VASP's mean charges of an element differed by 0.01 e in the median, and by about 0.3 e at most, in perchlorates, where our DFT code's match a calculation with all the electrons."}, "notes": ["A Bader charge is not an oxidation state: in a salt it's usually smaller, and in an alloy it also counts how the atoms share the space.", "Our own script averages the atoms' charges, and gives any maximum of the density on a bond between two like atoms of a non-metal or metalloid to those atoms.", "The values leave out spin–orbit coupling.", "The remaining notes are on the crystal's structure and ground state.", "r²SCAN+rVV10 puts Cu's and Ag's filled d levels too high, so such a compound's gap is typically 0.6 to 1.1 eV too narrow, and can close."], "structure": {"cell": {"a": 4.334, "b": 6.839, "c": 6.831, "beta": 92.01}, "sites": [["Ag", "2a", 0.0036, 0, 0.2494], ["Y", "2a", 0.2254, 0.4734, 0.2917], ["Te", "2a", 0.2919, 0.1912, 0.944], ["S", "2a", 0.2567, 0.7821, 0.5474]], "relaxed_in": "r²SCAN+rVV10", "starting_structure": "a calculated one from the Open Quantum Materials Database"}, "values": {"mean_charges_e": {"Ag": 0.21, "Y": 1.96, "Te": -0.94, "S": -1.23}, "mean_basin_volumes_Å3": {"Ag": 21.6, "Y": 15.2, "Te": 36.4, "S": 27.9}}, "ground_state": {"method": "r²SCAN+rVV10", "program": "our DFT code", "energy_above_hull_meV_per_atom": 92, "magnetic_order": "none"}, "run_times": {"this_property": ["Our DFT code, r²SCAN+rVV10 single point with Bader charges (8 atoms, 192 k-points): 26 s on 4 vCPUs (Intel Xeon)."]}}